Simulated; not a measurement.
{"formula": "Cu2AsO5", "space_group": "Cmcm", "property": "effective masses", "method": {"name": "r²SCAN without spin–orbit coupling or phonons, as the bare bands' conductivity masses, averaged over each edge's carriers at 300 K", "program": "The DFT code and BoltzTraP2 26.3.1", "known_error": "We have no test on magnets or on bands as narrow as its holes', whose masses depend strongly on the functional, and whose real carriers often hop as small polarons."}, "notes": ["A carrier's mass is the harmonic mean over directions.", "The distance to the next band is the least at one k-point, among the states within 0.1 eV of the edge.", "The masses are averaged over magnetic domains.", "The moments are held in their order, which a real crystal may have lost at 300 K. Another order, even of nearly the same energy, can halve or double a heavy mass.", "The remaining notes are on the crystal's structure and ground state.", "r²SCAN can choose the wrong magnetic order, or give one to a crystal that really has none."], "caution": "Some of these results are doubtful; see the notes after them.", "values": {"electron_mass_mₑ": 3.0, "electron_masses_by_direction_mₑ": {"along b": 1.6, "along a": 5.2, "along c": 5.4}, "electron_density_of_states_mass_mₑ": 5.4, "effective_density_of_conduction_states_at_300_K_per_cm3": 3.1e+20, "distance_to_the_next_conduction_band_of_its_spin_eV": 0.0, "hole_mass_mₑ": 7.4, "hole_masses_by_direction_mₑ": {"along c": 3.7, "along b": 10, "along a": 23}, "hole_density_of_states_mass_mₑ": 12, "effective_density_of_valence_states_at_300_K_per_cm3": 1e+21, "distance_to_the_next_valence_band_of_its_spin_eV": 0.0}, "structure": {"cell": {"a": 3.804, "b": 9.699, "c": 9.286}, "sites": [["Cu", "8f", 0, 0.1436, 0.077], ["As", "4c", 0, 0.8116, 0.25], ["O", "4c", 0, 0.2643, 0.25], ["O", "8f", 0, 0.064, 0.6146], ["O", "8f", 0, 0.3192, 0.6018]], "relaxed_in": "r²SCAN", "starting_structure": "a calculated one from the Alexandria database"}, "ground_state": {"method": "r²SCAN", "program": "dft", "energy_above_hull_meV_per_atom": 113, "magnetic_order": "antiferromagnetic"}, "notes_on_the_results": {"notes": ["Two bands of one spin meet at the valence top, to within 5 meV.", "HSE06 puts a band edge in another valley, so the masses may differ from these.", "The gap of these bands, 0.28 eV, is well under HSE06's, 1.12, but HSE06 can overstate the gaps of such compounds, so either may be the nearer.", "The real crystal may be a metal, without these band edges.", "The magnetic cell is twice as large as the crystal's primitive cell. That folds the bands, so the next band can be the same one, brought from another wavevector.", "The remaining notes are on the crystal's structure and ground state.", "Another structure of this formula, one from the Materials Project in space group P2_1/c, lies 75 meV per atom below the crystal.", "Without a U, the gap in r²SCAN of a compound with moments on an open d shell can be several times too narrow."]}, "run_times": {"this_property": ["r²SCAN single point with band energies, 8 runs (32 atoms, 108 k-points, spin-polarised): from 31 s (bands at 1 k-point) to 3.2 min (bands at 160 k-points) on 16 vCPUs, summing to 15 min.", "BoltzTraP2, band interpolation and Boltzmann transport (32 atoms, 20 bands, 566 irreducible k-points): 7 s on 4 vCPUs (AMD EPYC).", "Together these used 3.9 vCPU-hours."]}}